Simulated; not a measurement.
{"formula": "C16H18O2", "space_group": "C2/c", "property": "electric field gradients and quadrupole couplings", "method": {"name": "r²SCAN+rVV10", "program": "dft", "known_error": "In our tests on 74 crystals, 83 quadrupole couplings of various elements lay typically 10% from the measured ones, and within 25% four times in five, though small ones can be far off."}, "notes": ["The gradients are for atoms at rest. Vzz is the tensor's principal value of largest size. A coupling is the size of eQVzz/h, for the isotope's tabulated quadrupole moment Q (Stone, IAEA, INDC(NDS)-0833, 2021). A site's number counts its element's sites in the structure's order.", "Our tests had no ²H. Where water or a CH₃, NH₃ or NH₄ group turns, a measured coupling is an average, and can be far smaller.", "The remaining notes are on the crystal's structure and ground state.", "In a crystal of molecules, the gap in r²SCAN+rVV10 was typically 35 to 45% narrower than by G₀W₀ in our tests."], "values": {"sites": {"C1": {"Vzz_1e21_V_per_m2": 4.24, "asymmetry": 0.13}, "C2": {"Vzz_1e21_V_per_m2": -3.54, "asymmetry": 0.24}, "C3": {"Vzz_1e21_V_per_m2": 2.35, "asymmetry": 0.26}, "C4": {"Vzz_1e21_V_per_m2": 1.97, "asymmetry": 0.21}, "C5": {"Vzz_1e21_V_per_m2": 2.9, "asymmetry": 0.11}, "C6": {"Vzz_1e21_V_per_m2": 2.63, "asymmetry": 0.23}, "C7": {"Vzz_1e21_V_per_m2": 2.36, "asymmetry": 0.45}, "C8": {"Vzz_1e21_V_per_m2": 0.52, "asymmetry": 0.58}, "H1": {"Vzz_1e21_V_per_m2": 2.62, "asymmetry": 0.07, "isotope": "2H", "quadrupole_coupling_size_MHz": 0.181, "highest_NQR_line_MHz": 0.139}, "H2": {"Vzz_1e21_V_per_m2": 2.79, "asymmetry": 0.07, "isotope": "2H", "quadrupole_coupling_size_MHz": 0.193, "highest_NQR_line_MHz": 0.148}, "H3": {"Vzz_1e21_V_per_m2": 2.61, "asymmetry": 0.08, "isotope": "2H", "quadrupole_coupling_size_MHz": 0.18, "highest_NQR_line_MHz": 0.139}, "H4": {"Vzz_1e21_V_per_m2": 2.9, "asymmetry": 0.1, "isotope": "2H", "quadrupole_coupling_size_MHz": 0.2, "highest_NQR_line_MHz": 0.155}, "H5": {"Vzz_1e21_V_per_m2": 2.85, "asymmetry": 0.07, "isotope": "2H", "quadrupole_coupling_size_MHz": 0.197, "highest_NQR_line_MHz": 0.151}, "H6": {"Vzz_1e21_V_per_m2": 2.9, "asymmetry": 0.07, "isotope": "2H", "quadrupole_coupling_size_MHz": 0.201, "highest_NQR_line_MHz": 0.154}, "H7": {"Vzz_1e21_V_per_m2": 2.76, "asymmetry": 0.03, "isotope": "2H", "quadrupole_coupling_size_MHz": 0.19, "highest_NQR_line_MHz": 0.144}, "H8": {"Vzz_1e21_V_per_m2": 2.8, "asymmetry": 0.03, "isotope": "2H", "quadrupole_coupling_size_MHz": 0.194, "highest_NQR_line_MHz": 0.146}, "H9": {"Vzz_1e21_V_per_m2": 2.82, "asymmetry": 0.03, "isotope": "2H", "quadrupole_coupling_size_MHz": 0.195, "highest_NQR_line_MHz": 0.148}, "O": {"Vzz_1e21_V_per_m2": 17.1, "asymmetry": 0.75, "Vzz_axis": "at 31° to its shortest bond (to C)", "isotope": "17O", "quadrupole_coupling_size_MHz": 10.6, "highest_NQR_line_MHz": 2.92}}}, "structure": {"cell": {"a": 26.16, "b": 5.361, "c": 9.159, "beta": 97.23}, "sites": [["C", "8f", 0.0258, -0.0082, 0.2222], ["C", "8f", 0.0725, 0.228, 0.0635], ["C", "8f", 0.0745, 0.4372, 0.9734], ["C", "8f", 0.1137, 0.0615, 0.0811], ["C", "8f", 0.1172, 0.4767, 0.9011], ["C", "8f", 0.1561, 0.1048, 1.0062], ["C", "8f", 0.1588, 0.3111, 0.9153], ["C", "8f", 0.2041, 0.3581, 0.8332], ["H", "8f", 0.0298, 0.1827, 0.6623], ["H", "8f", 0.042, 0.4361, 0.4583], ["H", "8f", 0.0569, 0.0024, 0.3137], ["H", "8f", 0.1131, 0.1025, 0.6497], ["H", "8f", 0.1182, 0.361, 0.3308], ["H", "8f", 0.1876, -0.0285, 0.0187], ["H", "8f", 0.1918, 0.377, 0.7149], ["H", "8f", 0.2234, 0.4671, 0.3685], ["H", "8f", 0.2325, 0.2085, 0.8501], ["O", "8f", 0.0285, 0.2007, 0.127]], "relaxed_in": "r²SCAN+rVV10", "starting_structure": "a measured one from the Crystallography Open Database"}, "ground_state": {"method": "r²SCAN+rVV10", "program": "dft", "energy_above_hull_meV_per_atom": 160, "magnetic_order": "none"}, "notes_on_the_results": {"notes": ["By Löwdin's projections, O's p orbital along the axis of Vzz holds 1.25 electrons, and the two across it 1.73 each on average. These counts move charge from anions to cations, so they compare only between sites with like neighbours, and to about 0.03 electron. In our tests such counts followed large changes of a gradient, but not always those of about 10%.", "The remaining notes are on the crystal's structure and ground state.", "Its volume ends 9% smaller than in the measured structure from which it began. The calculation leaves out thermal and zero-point expansion."]}, "run_times": {"this_property": ["r²SCAN+rVV10 single point with electric field gradients (72 atoms, 80 k-points): 35 s on 16 vCPUs (Intel Xeon).", "r²SCAN+rVV10 single point (72 atoms, 80 k-points): 40 s on 16 vCPUs (Intel Xeon).", "Together these used 20 vCPU-minutes."]}}